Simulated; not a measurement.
{"formula": "CsBaInF6", "space_group": "Imma", "property": "band gap", "method": {"name": "HSE06, without phonons or spin–orbit coupling, but for the values that name the coupling", "program": "dft"}, "notes": ["Coordinates of k are in the reciprocal axes of the conventional cell."], "structure": {"cell": {"a": 8.012, "b": 8.491, "c": 10.875}, "sites": [["Cs", "4e", 0, 0.25, 0.5959], ["Ba", "4a", 0, 0, 0], ["In", "4c", 0.25, 0.25, 0.25], ["F", "4e", 0, 0.25, 0.1803], ["F", "4e", 0, 0.25, 0.8748], ["F", "16j", 0.2142, 0.0802, 0.3815]], "relaxed_in": "r²SCAN", "starting_structure": "a calculated one from the Alexandria database"}, "values": {"band_gap_eV": 6.66, "gap_type": "direct", "valence_top_at": "Γ", "conduction_bottom_at": "Γ", "least_direct_gap_eV": 6.66, "band_gap_with_spin_orbit_eV": 6.65}, "ground_state": {"method": "r²SCAN", "program": "dft", "energy_above_hull_meV_per_atom": 55, "band_gap_eV": 5.35, "magnetic_order": "none"}, "notes_on_the_results": {"notes": ["The valence bands are as high at the zone-boundary point k = (0, 0, 1), to within 0.01 eV.", "The gap with spin–orbit coupling is HSE06's, less the 0.01 eV that the coupling takes from the gap in r²SCAN on this structure."], "on_the_method": {"known_error": "In our tests on 19 halides to which it gave over 6 eV, HSE06 was 2 eV narrower than the measured gap on average."}}, "run_times": {"this_property": ["HSE06 single point with band energies (18 atoms, 16 k-points, bands at 3 k-points): 21 s on 16 vCPUs (Intel Xeon).", "r²SCAN+SOC single point with band energies (18 atoms, 3×3×3 k-mesh, with a search for the band edges over many further k-points): 11 s on 16 vCPUs (AMD EPYC).", "Together these used 8.5 vCPU-minutes.", "Of these, the runs added for a study of the band edges with spin–orbit coupling (methods run: r²SCAN+SOC) used 2.9 vCPU-minutes.", "A calculation may also rest on runs that weren't added for it."]}}